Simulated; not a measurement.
{"formula": "Y3ScP4", "space_group": "P2/c", "property": "electric field gradients and quadrupole couplings", "method": {"name": "r²SCAN", "program": "dft", "known_error": "In our tests on 74 crystals, 83 quadrupole couplings of various elements lay typically 10% from the measured ones, and within 25% four times in five, though small ones can be far off."}, "notes": ["The gradients are for atoms at rest. Vzz is the tensor's principal value of largest size. A coupling is the size of eQVzz/h, for the isotope's tabulated quadrupole moment Q (Stone, IAEA, INDC(NDS)-0833, 2021). A site's number counts its element's sites in the structure's order."], "caution": "Some of these results are doubtful; see the notes after them.", "values": {"sites": {"Y1": {"Vzz_1e21_V_per_m2": 2.43, "asymmetry": 0.01}, "Y2": {"Vzz_1e21_V_per_m2": -2.48, "asymmetry": 0.0}, "Y3": {"Vzz_1e21_V_per_m2": -0.03}, "Sc": {"Vzz_1e21_V_per_m2": -0.05, "asymmetry": 0.02, "Vzz_axis": "towards a neighbouring P", "isotope": "45Sc", "quadrupole_coupling_size_MHz": 0.249, "highest_NQR_line_MHz": 0.053}, "P1": {"Vzz_1e21_V_per_m2": 1.14, "asymmetry": 0.17}, "P2": {"Vzz_1e21_V_per_m2": -1.11, "asymmetry": 0.14}}}, "structure": {"cell": {"a": 6.853, "b": 7.919, "c": 6.859, "beta": 109.47}, "sites": [["Y", "2e", 0, 0.1238, 0.25], ["Y", "2e", 0, 0.6268, 0.25], ["Y", "2f", 0.5, 0.3735, 0.25], ["Sc", "2f", 0.5, 0.8765, 0.25], ["P", "4g", 0.2543, 0.3696, 0.5054], ["P", "4g", 0.2606, 0.1193, 0.9994]], "relaxed_in": "r²SCAN", "starting_structure": "a calculated one from the Alexandria database"}, "ground_state": {"method": "r²SCAN", "program": "dft", "energy_above_hull_meV_per_atom": 22, "magnetic_order": "none"}, "notes_on_the_results": {"notes": ["At Y1, Y2, Y3, P1 and P2, a coarser mesh of k-points may change the gradient by up to a quarter, or by 0.04 × 10²¹ V/m² where it is small.", "At Y3 the asymmetry comes out as 0.05. Only Vzz is given as a value, and it shows only that the gradient is near zero, since in a metal so small a one may be mostly the k-mesh's noise."]}, "run_times": {"this_property": ["r²SCAN single point with electric field gradients, 2 runs (16 atoms): 12 s (280 k-points) and 26 s (512 k-points) on 16 vCPUs."]}}